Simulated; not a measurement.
{"formula": "Ag2CuAuF6", "space_group": "P-1", "property": "electronic permittivity and Born charges", "method": {"name": "HSE06 perturbation theory, with the ions held, on the structure from r²SCAN, in its magnetic order", "program": "dft", "known_error": "In our tests of HSE06 on 15 magnetic insulators, beside four in which it gave no value or didn't finish, the electronic permittivity was typically 6% from the measured one, and no crystal's mean error was much over 10%, except in two compounds of Eu, whose values were 20 and 51% too high, but no tested crystal had a moment on a 4d or 5d metal."}, "notes": ["The indices and the reflectance, at normal incidence, hold well below the gap and above the vibrations, and the polarisability is by Clausius and Mossotti's relation. A single permittivity is a mean over directions, and the single index and the reflectance follow from the mean electronic permittivity. The principal indices are listed lowest first, and the birefringence is their spread.", "Tensors have x along a and y in the plane of a and b, and a Born tensor is that of the atom at its site's listed position, with a row for each direction of the field. An element's sites are numbered in the structure's order.", "The structure's stability wasn't tested in HSE06.", "The values leave out spin–orbit coupling.", "The remaining notes are on the crystal's structure and ground state.", "r²SCAN can choose the wrong magnetic order, or give one to a crystal that really has none."], "caution": "Some of these results are doubtful; see the notes after them.", "values": {"electronic_permittivity": 3.37, "refractive_index": 1.83, "principal_refractive_indices": [1.761, 1.846, 1.895], "birefringence": 0.135, "reflectance_below_the_gap": 0.087, "electronic_polarisability_Å3_per_formula_unit": 14.3, "electronic_permittivity_tensor": [[3.47, 0.07, 0.18], [0.07, 3.31, -0.13], [0.18, -0.13, 3.32]], "born_charges_e": [{"site": "Ag", "mean": 1.37, "tensor": [[1.39, 0.08, 0.3], [0.03, 1.28, 0.04], [0.29, 0.02, 1.43]]}, {"site": "Cu", "mean": 2.27, "tensor": [[2.44, 0.04, 0.03], [-0.01, 2.37, -0.07], [0.44, -0.01, 2.0]]}, {"site": "Au", "mean": 2.17, "tensor": [[2.32, 0.75, 0.43], [0.76, 1.84, -0.59], [0.42, -0.62, 2.36]]}, {"site": "F1", "mean": -1.22, "tensor": [[-1.58, -0.54, 0.04], [-0.43, -1.2, 0.15], [0.15, 0.14, -0.89]]}, {"site": "F2", "mean": -1.18, "tensor": [[-1.01, -0.29, -0.09], [-0.29, -1.38, -0.05], [-0.29, -0.07, -1.16]]}, {"site": "F3", "mean": -1.18, "tensor": [[-1.18, 0.35, -0.47], [0.31, -0.8, 0.2], [-0.57, 0.23, -1.57]]}]}, "structure": {"cell": {"a": 5.114, "b": 5.665, "c": 5.63, "alpha": 116.84, "beta": 89.62, "gamma": 108.71}, "sites": [["Ag", "2i", 0.3011, 0.4908, 0.7092], ["Cu", "1a", 0, 0, 0], ["Au", "1f", 0.5, 0, 0.5], ["F", "2i", 0.1156, 0.8016, 0.5841], ["F", "2i", 0.2548, 0.3573, 0.0796], ["F", "2i", 0.2859, 0.9154, 0.1352]], "relaxed_in": "r²SCAN", "starting_structure": "a calculated one from the Alexandria database"}, "ground_state": {"method": "r²SCAN", "program": "dft", "energy_above_hull_meV_per_atom": 68, "magnetic_order": "antiferromagnetic"}, "notes_on_the_results": {"notes": ["Where the gap without exact exchange is narrow or closed, as it is here, HSE06's electronic permittivity can be far off.", "The remaining notes are on the crystal's structure and ground state.", "Without a U, the gap in r²SCAN of a compound with moments on an open d shell can be several times too narrow."]}, "run_times": {"this_property": ["HSE06 single point (20 atoms, 36 k-points, spin-polarised): 62 s on 16 vCPUs (Intel Xeon).", "HSE06 DFPT permittivity and Born charges with their ground state (20 atoms, 36 k-points, further k-points of its own for the field's response, spin-polarised): 7.9 min on 32 vCPUs (AMD EPYC).", "Together these used 4.5 vCPU-hours."]}}